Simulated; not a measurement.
{"formula": "Sr2AlTaO6", "space_group": "P4/mmm", "property": "lattice thermal conductivity", "of": {"temperature_K": 300}, "method": {"name": "harmonic phonons by finite displacements in r²SCAN", "program": "Our DFT code for the forces and phonopy 4.13 for the interpolation, with our own scripts for the force constants and sums", "known_error": "In our tests of r²SCAN, 11 of 136 crystals with a measured structure had an imaginary mode, and in 7 crystals whose lowest mode was at 20i to 73i cm⁻¹, VASP's lay within 9 cm⁻¹ of it."}, "notes": ["The values leave out spin–orbit coupling.", "The remaining notes are on the crystal's structure and ground state.", "The gap in r²SCAN is typically 20 to 30% too narrow, by our tests."], "caution": "Some of these results are doubtful; see the notes after them.", "values": {"conductivity_W_per_m_K": null}, "structure": {"cell": {"a": 3.927, "c": 7.808}, "sites": [["Sr", "2g", 0, 0, 0.2163], ["Al", "1c", 0.5, 0.5, 0], ["Ta", "1d", 0.5, 0.5, 0.5], ["O", "2e", 0, 0.5, 0.5], ["O", "2f", 0, 0.5, 0], ["O", "2h", 0.5, 0.5, 0.2493]], "relaxed_in": "r²SCAN", "starting_structure": "a calculated one from the Alexandria database"}, "ground_state": {"method": "r²SCAN", "program": "our DFT code", "energy_above_hull_meV_per_atom": 59, "magnetic_order": "none"}, "notes_on_the_results": {"notes": ["No conductivity was calculated, since the Boltzmann equation needs every phonon to be real.", "There are imaginary modes at 2 of the 7 wavevectors that were calculated. The lowest calculated mode is 158i cm⁻¹ at M. It has 100% of its kinetic energy on O, and moves the atoms mostly perpendicular to c. O moves furthest. So the crystal would distort at 0 K, unless zero-point motion prevents it. Heat can make such a structure stable, which harmonic phonons can't show.", "The remaining notes are on the crystal's structure and ground state.", "The crystal lies 59 meV per atom above another structure of this formula, one from the Materials Project in space group Fm-3m."]}, "run_times": {"this_property": ["Our DFT code, r²SCAN single point, 13 runs (10 atoms, 256 k-points): 19 to 53 s each on 4 vCPUs (Intel Xeon), summing to 8.0 min.", "Our DFT code, r²SCAN single point, 30 runs: from 14 s (20 atoms, 128 k-points) to 51 s (40 atoms, 64 k-points) on 16 vCPUs, summing to 14 min.", "Our DFT code, r²SCAN DFPT permittivity and Born charges with their ground state (10 atoms, 128 k-points, further k-points of its own for the field's response): 17 s on 16 vCPUs (Intel Xeon).", "phonopy, phonon spectrum and thermal properties from given force constants (10 atoms): 2 s on 4 vCPUs (AMD EPYC).", "phonopy, phonon density of states from given force constants (10 atoms): 2 s on 4 vCPUs (AMD EPYC).", "Together these used 4.2 vCPU-hours."]}}